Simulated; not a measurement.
{"formula": "Ba3Sr3Pd4", "space_group": "Amm2", "property": "relaxed structure and formation energy", "method": {"name": "r²SCAN", "program": "dft", "known_error": "On alloys and other crystals with few anions or none in our tests, it missed measured formation enthalpies by 0.05 eV per atom and volumes by 1.5% on average. Its competing phases and elements may have used any of our builds. Put on one zero, their energies agreed within 0.13 meV per atom in nine of ten, but about one magnetic run in fifty ended in another state."}, "notes": ["A learned potential took the relaxation's first steps, and DFT finished it. No distortion of lower symmetry was looked for, except any that an order of spins or orbitals brings, so the crystal may be unstable against one.", "The hull is built from a list of measured and predicted phases of these elements, in the same method. Most of those were relaxed by a learned potential and then loosely by DFT, which in a few left the potential's cell as it was.", "In our tests the cohesive energies of 22 transition metals missed by 0.4 eV per atom on average, and a compound carries its elements' errors in proportion.", "The states at the Fermi level are averaged over about 0.1 eV.", "A label such as Ba1 counts that element's sites, in the structure's order.", "The formation energy is relative to bcc Ba, fcc Sr (ferromagnetic in r²SCAN, unlike the real metal; the moments lower that metal by about 8 meV per Sr atom) and fcc Pd (ferromagnetic in r²SCAN, unlike the real metal; the moments lower that metal by about 10 meV per Pd atom).", "Our list of phases has no other structure of this formula, so none was compared."], "structure": {"cell": {"a": 4.636, "b": 11.828, "c": 11.82}, "sites": [["Ba", "2a", 0, 0, 0], ["Ba", "4d", 0, 0.1616, 0.3423], ["Sr", "2a", 0, 0, 0.6776], ["Sr", "4e", 0.5, 0.2473, 0.5932], ["Pd", "2b", 0.5, 0, 0.2218], ["Pd", "2b", 0.5, 0, 0.4711], ["Pd", "4e", 0.5, 0.1204, 0.8368]], "relaxed_in": "r²SCAN", "before_relaxation": {"source": "a calculated one from the Alexandria database", "space_group": "Amm2", "cell": {"a": 4.627, "b": 11.953, "c": 11.95}, "sites": [["Ba", "2a", 0, 0, 0], ["Ba", "4d", 0, 0.162, 0.3414], ["Sr", "2a", 0, 0, 0.6775], ["Sr", "4e", 0.5, 0.2472, 0.5922], ["Pd", "2b", 0.5, 0, 0.2165], ["Pd", "2b", 0.5, 0, 0.4735], ["Pd", "4e", 0.5, 0.1223, 0.8344]]}}, "values": {"formation_energy_eV_per_atom": -0.476, "energy_above_hull_meV_per_atom": 46, "cohesive_energy_eV_per_atom": 3.27, "band_gap_eV": 0.0, "states_at_fermi_level_per_eV_per_atom": 0.29, "unenhanced_sommerfeld_coefficient_mJ_per_K2_per_mol_of_atoms": 0.68, "density_g_per_cm3": 5.64, "volume_Å3_per_atom": 32.41, "magnetic_order": "none", "dimensions_of_bonding": 3, "is_polar": true, "nearest_neighbours_Å": {"Pd–Pd": 2.85, "Sr–Pd": 3.25, "Ba–Pd": 3.32}, "neighbours": {"Ba1": "6 Pd (4 at 3.34 and 2 at 3.50 Å) and 5 Sr (1 at 3.81 and 4 at 3.94 Å)", "Ba2": "6 Pd (2 at 3.32, 2 at 3.37 and 2 at 3.47 Å), 1 Ba at 3.82 Å and 4 Sr at 3.90 Å", "Sr1": "6 Pd (4 at 3.31 and 2 at 3.37 Å), 1 Ba at 3.81 Å and 4 Sr at 3.86 Å", "Sr2": "4 Pd at 3.25 to 3.41 Å, 2 Sr at 3.86 Å and 6 Ba (4 at 3.90 and 2 at 3.94 Å) [distorted cuboctahedron]", "Pd1": "1 Pd at 2.95 Å, 6 Ba (4 at 3.32 and 2 at 3.50 Å) and 2 Sr at 3.35 Å", "Pd2 and Pd3": "1 Pd at 2.85 to 2.95 Å, 4 Sr at 3.25 to 3.41 Å and 4 Ba at 3.34 to 3.47 Å"}, "lowest_mixture_of_other_formulas": [{"formula": "Sr3Pd2", "space_group": "R-3", "share_of_atoms": 0.5, "formation_energy_eV_per_atom": -0.538, "structure_is_by_analogy": true}, {"formula": "Ba2Pd", "space_group": "R3m", "share_of_atoms": 0.3, "formation_energy_eV_per_atom": -0.452, "structure_is_from": "OQMD"}, {"formula": "BaPd", "space_group": "P6_3/mmc", "share_of_atoms": 0.2, "formation_energy_eV_per_atom": -0.589, "structure_is_from": "the Materials Project"}], "energy_above_that_mixture_meV_per_atom": 46}, "notes_on_the_results": {"notes": ["No lower state came from starting with parallel spins.", "It has no gap, as the valence and conduction bands overlap, by at least 0.34 eV."]}, "run_times": {"relaxation_and_ground_state": ["The learned potential PET-MAD, first guess at the structure, which DFT may not use (10 atoms): 39 s on 4 vCPUs (AMD EPYC).", "r²SCAN single point, 5 runs (10 atoms): from 16 s (90 k-points, light settings) to 40 s (252 k-points) on 4 vCPUs (AMD EPYC), summing to 2.7 min.", "r²SCAN relaxation (10 atoms, 128 k-points, 5 steps): 19 s on 16 vCPUs (AMD EPYC).", "r²SCAN single point with band energies, 2 runs (10 atoms, 168 k-points): 22 s (bands at 118 k-points) and 42 s (bands at 371 k-points) on 16 vCPUs (AMD EPYC).", "r²SCAN single point with band energies, 2 runs (10 atoms, 168 k-points): 28 s (bands at 10 k-points) and 33 s (bands at 14 k-points) on 4 vCPUs (AMD EPYC).", "Together these used 40 vCPU-minutes."]}}